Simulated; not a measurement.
{"formula": "ZrNiRhPd", "space_group": "Pmmm", "property": "magnetocrystalline anisotropy and orbital moments", "method": {"name": "r²SCAN with spin–orbit coupling, in the projected form, by second variation, summed by tetrahedra", "program": "dft", "known_error": "On 20 ferromagnetic metals in our tests, given their measured structures and orders, it had the measured easy direction for 16 and the anisotropy constant within a factor of two for 10, but another order can reverse its sign. r²SCAN has no unique form for spins that can tilt. On 60 random magnets with small cells, in the DFT code but with smearing, older PAW data and coarser k-meshes, the spin–orbit part in its multicollinear form, which we trust less, differed from the projected form's by a median of 21%, and had the other sign for 6. In the projected form, second variation came within 10% of self-consistent runs for 56 of the 58 of those that had both."}, "notes": ["The anisotropy is for 0 K, and includes the dipolar energy. We haven't tested the orbital moments against measurements.", "The remaining notes are on the crystal's structure and ground state.", "r²SCAN can give a metal moments that are too large, or that the real one lacks, and can choose the wrong order."], "values": {"anisotropy_constant_MJ_per_m3": 0.2, "anisotropy_energy_meV_per_magnetic_atom": 0.074, "easy_axis": "a", "hard_axis": "c", "direction_is_clear_of_the_k_point_error": true, "spin_magnetisation_T": 0.11, "orbital_moments_μB": {"spins along a": {"Zr": -0.003, "Ni": 0.032, "Rh": 0.016, "Pd": 0.008}, "spins along b": {"Zr": -0.002, "Ni": 0.037, "Rh": 0.015, "Pd": 0.007}}}, "structure": {"cell": {"a": 3.818, "b": 3.841, "c": 4.02}, "sites": [["Zr", "1a", 0, 0, 0], ["Ni", "1g", 0, 0.5, 0.5], ["Rh", "1f", 0.5, 0.5, 0], ["Pd", "1d", 0.5, 0, 0.5]], "relaxed_in": "r²SCAN", "starting_structure": "a calculated one from the Alexandria database"}, "ground_state": {"method": "r²SCAN", "program": "dft", "energy_above_hull_meV_per_atom": 27, "magnetic_order": "ferromagnetic"}, "notes_on_the_results": {"notes": ["Spin–orbit coupling is added to the collinear state by second variation. In r²SCAN the spin moments within atomic spheres are Zr −0.07, Ni 0.49, Rh 0.20, Pd 0.09 μB.", "The easiest direction is a. Spins along b cost 0.074 meV per magnetic atom more, and along c, the hardest, 0.087. The barrier between the first two is K = 0.200 MJ/m³, to within about 0.026 from the k-points and how they are summed.", "In meV per magnetic atom, the energy along b less that along a is made of +0.065 from spin–orbit coupling in second variation with smearing, +0.008 from removing the smearing and +0.001 from the dipolar fields between the atoms (without a sample's shape). Half the change in each element's spin–orbit energy is Zr −0.002, Ni +0.028, Rh +0.026, Pd +0.009. That splits what two elements cause together equally between them, and would add up to the first part if second order were exact.", "Orbital moments are means over a site's atoms, projected on orthogonalised (Löwdin) atomic orbitals, in second variation, and positive where parallel to the atom's spin.", "The anisotropy field 2|K|/M would be 4.4 T and the hardness 4.39, but no field, magnetic hardness or energy product is given as a value where μ₀M is under 0.2 T.", "The dipolar part is summed over the spin density of the run without spin–orbit coupling. It leaves out each atom's field on itself, taking an atom to be all the points that lie nearest to it.", "In its projected form, r²SCAN sees the spin density only along the direction that is being tested, so a tilt of the spins away from that direction has no exchange field.", "The finest k-mesh has 5,488 points. The directions' energies are summed on it by tetrahedra, which have no smearing but converge more slowly with the k-mesh. The density, the spin and orbital moments and the elements' shares have a Gaussian smearing of 0.1 eV. The PAW data and the cutoff, of 528 eV, are the defaults of the DFT code."]}, "run_times": {"this_property": ["r²SCAN single point (4 atoms, 686 k-points, spin-polarised): 17 s on 4 vCPUs (Intel Xeon).", "NumPy and SciPy, dipolar sum over the spin density: 1 s on 4 vCPUs (Intel Xeon).", "r²SCAN single point with force-theorem magnetic anisotropy, continued from the converged state (4 atoms, 686 k-points, 5,488-point k-mesh for the non-self-consistent bands, spin-polarised): 2.1 min on 4 vCPUs (Intel Xeon).", "Together these used 9.5 vCPU-minutes."]}}